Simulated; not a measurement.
{"formula": "LiGaVO4", "space_group": "C2/m", "property": "effective masses", "method": {"name": "r²SCAN+U without spin–orbit coupling or phonons, as the bare bands' conductivity masses, averaged over each edge's carriers at 300 K", "program": "The DFT code and BoltzTraP2 26.3.1"}, "notes": ["A carrier's mass is the harmonic mean over directions.", "The distance to the next band is the least at one k-point, among the states within 0.1 eV of the edge.", "A density-of-states mass is that of one band with both spins which would hold as many carriers.", "The moments are held in their order, which a real crystal may have lost at 300 K. Another order, even of nearly the same energy, can halve or double a heavy mass.", "These masses can depend strongly on the U, and with the same U two codes differed by a quarter in one of our tests. Real carriers in such a crystal may hop as small polarons, which are left out.", "Coordinates of k are in the reciprocal axes of the conventional cell.", "The remaining notes are on the crystal's structure and ground state.", "r²SCAN+U can choose the wrong magnetic order, or give one to a crystal that really has none.", "A U can give moments to a compound with one d electron that really has none, as it does the metal SrVO₃, and VO₂, whose ions really pair."], "caution": "Some of these results are doubtful; see the notes after them.", "structure": {"cell": {"a": 10.131, "b": 5.852, "c": 5.85, "beta": 125.16}, "sites": [["Li", "4i", 0.3703, 0, 0.6167], ["Ga", "4e", 0.25, 0.25, 0], ["V", "2a", 0, 0, 0], ["V", "2c", 0, 0, 0.5], ["O", "4i", 0.2273, 0, 0.7455], ["O", "4i", 0.2378, 0, 0.2067], ["O", "8j", 0.0071, 0.2212, 0.7628]], "relaxed_in": "r²SCAN+U (U = 1 eV on V)", "starting_structure": "a calculated one from the Alexandria database"}, "values": {"electron_mass_mₑ": 3.3, "electron_masses_by_direction_mₑ": {"at 5° from the normal to the bc plane": 1.9, "along b": 3.5, "at 5° from c": 8.3}, "electron_density_of_states_mass_mₑ": 1.9, "effective_density_of_conduction_states_at_300_K_per_cm3": 6.8e+19, "conduction_bottom_at": "Γ", "distance_to_the_next_conduction_band_of_its_spin_eV": 0.19, "distance_to_the_conduction_bottom_of_the_other_spin_eV": 0.63, "hole_mass_mₑ": 3.3, "hole_masses_by_direction_mₑ": {"along c": 1.6, "along b": 4.7, "normal to the bc plane": 19}, "hole_density_of_states_mass_mₑ": 3.9, "effective_density_of_valence_states_at_300_K_per_cm3": 1.9e+20, "valence_top_at": "near k = (0, 0.5, 0.5)", "distance_to_the_next_valence_band_of_its_spin_eV": 0.15, "distance_to_the_valence_top_of_the_other_spin_eV": 1.51}, "ground_state": {"method": "r²SCAN+U", "program": "dft", "energy_above_hull_meV_per_atom": 74, "magnetic_order": "ferromagnetic", "kind_of_order_is_decided_in_this_method": false}, "notes_on_the_results": {"notes": ["The gap of these bands, 1.01 eV, is well under HSE06's, 2.58, but HSE06 can overstate the gaps of such compounds, so either may be the nearer.", "The remaining notes are on the crystal's structure and ground state.", "The magnetic order is undecided, since the lowest states are too close to rank with confidence.", "The gap depends on the order: in r²SCAN+U and on the same k-points, another state, with opposed spins and no net moment, has a gap that is 0.30 eV wider."], "on_the_method": {"known_error": "We have no test on magnets or on bands as narrow as its electrons' and holes', whose masses depend strongly on the functional and the U, and whose real carriers often hop as small polarons."}}, "run_times": {"this_property": ["r²SCAN+U single point with band energies, 5 runs (14 atoms, 384 k-points, spin-polarised): from 20 s (bands at 320 k-points) to 30 s (bands at 111 k-points) on 16 vCPUs (Intel Xeon), summing to 2.1 min.", "BoltzTraP2, band interpolation and Boltzmann transport (14 atoms, 6 bands, 466 irreducible k-points): 12 s on 4 vCPUs (AMD EPYC).", "Together these used 34 vCPU-minutes."]}}